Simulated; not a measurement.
{"formula": "CdCN3H6I3", "space_group": "Cc", "property": "Pockels effect", "method": {"name": "r²SCAN perturbation theory for χ⁽²⁾, the Raman tensors and the Born charges, and r²SCAN+rVV10 finite displacements for the vibrations at Γ, in a clamped cell at 0 K and at low optical frequency", "program": "The DFT code, with our own scripts for combining those by Veithen, Gonze and Ghosez's formula", "known_error": "The error of these figures isn't known, since our tests against measurement counted no such run."}, "notes": ["The groups that contain hydrogen are held in one orientation here. In a real crystal such groups often turn or are disordered, which can average their share of the effect away.", "The values leave out spin–orbit coupling.", "The remaining notes are on the crystal's structure and ground state.", "The gap in r²SCAN+rVV10 is typically 20 to 30% too narrow, by our tests.", "With spin–orbit coupling a gap in r²SCAN+rVV10 is usually too narrow, so it needn't be nearer the real one than the gap without."], "caution": "Some of these results are doubtful; see the notes after them.", "values": {"largest_r_pm_per_V": null, "largest_n3r_pm_per_V": null, "largest_n3r_over_the_permittivity_along_the_field_pm_per_V": null}, "structure": {"cell": {"a": 8.247, "b": 16.188, "c": 8.092, "beta": 106.2}, "sites": [["Cd", "4a", 0, 0.0463, 0], ["C", "4a", 0.0376, 0.3182, 0.5825], ["N", "4a", 0.0177, 0.355, 0.431], ["N", "4a", 0.0175, 0.3611, 0.7153], ["N", "4a", 0.082, 0.2391, 0.6022], ["H", "4a", 0.0162, 0.331, 0.8244], ["H", "4a", 0.0224, 0.3215, 0.327], ["H", "4a", 0.0939, 0.2109, 0.7161], ["H", "4a", 0.11, 0.2065, 0.5075], ["H", "4a", 0.4624, 0.0825, 0.1946], ["H", "4a", 0.4701, 0.0871, 0.9118], ["I", "4a", 0.0559, 0.2121, 0.0782], ["I", "4a", 0.2828, 0.0477, 0.5056], ["I", "4a", 0.295, 0.4504, 0.1498]], "relaxed_in": "r²SCAN+rVV10", "starting_structure": "a calculated one from the Materials Project"}, "ground_state": {"method": "r²SCAN+rVV10", "program": "dft", "energy_above_hull_meV_per_atom": 14, "magnetic_order": "none"}, "notes_on_the_results": {"notes": ["This run failed a check, so its figures are only in these notes, as calculated, and aren't given as values. The polar vibrations' springs are so weak, above all that of the one at 26 cm⁻¹, that an error of 0.06 eV/Å² in the force constants could change the result by more than a quarter. That vibration's kinetic energy is 68% I and 26% Cd.", "The electrons' response keeps r²SCAN's own gap, which is about 3.3 eV on its k-mesh, though a mesh can miss the band edges. The cell is clamped, as above its acoustic resonances, so the part that a piezoelectric strain adds is left out.", "r in pm/V, with its electrons' and its ions' parts in brackets, and x along a, y along b and z normal to both: r₁₁ = −3.55 (−0.71, −2.84), r₅₃ = +3.28 (+0.56, +2.72), r₂₃ = −2.65 (−0.61, −2.05), r₆₂ = −2.17 (−0.43, −1.74), r₅₁ = −1.57 (−0.66, −0.91), r₃₁ = +1.06 (+0.49, +0.57), and the other independent entries are smaller.", "The largest coefficient for any polarisation of the light and direction of the field is 4.79 pm/V, for light polarised at θ = 57° from z and φ = 0° from x, and a field at θ = 49° from z and φ = 180° from x. The clamped permittivity along that field is 6.70.", "Of that coefficient, taken as positive, the electrons give +1.00 pm/V and the ions +3.79. The ions' largest parts come from the vibrations at 26 cm⁻¹ (+1.89 pm/V, with its kinetic energy 68% on I and 26% on Cd), 114 cm⁻¹ (−1.33 pm/V, with 59% on I and 31% on Cd) and 118 cm⁻¹ (+1.26 pm/V, with 82% on I and 11% on Cd). An assumed error of 0.06 eV/Å² in the force constants could change the largest r by about 1.84 pm/V.", "The electrons' refractive index n at low frequency is 1.785 for light polarised at θ = 74° from z and φ = 0° from x; 1.848 along c; 1.877 along b (x lies along a, and z is normal to a and b). A field E changes the refractive index n by −n³rE/2.", "The product n³r reaches 27.5 pm/V, for about the same light and field as r.", "The ratio of n³r to the clamped permittivity along the field reaches 4.23 pm/V, for light polarised at θ = 62° from z and φ = 0° from x, and a field at θ = 65° from z and φ = 180° from x. There n is 1.787, the clamped permittivity is 6.29, and r is 4.67 pm/V, of which the electrons give +1.00 pm/V and the ions +3.67. The ions' largest parts come from the vibrations at 26 cm⁻¹ (+1.44 pm/V, with its kinetic energy 68% on I and 26% on Cd) and 118 cm⁻¹ (+1.21 pm/V, with 82% on I and 11% on Cd). An assumed error of 0.06 eV/Å² in the force constants could change the r in the largest n³r over the permittivity by about 1.67 pm/V."]}, "run_times": {"this_property": ["r²SCAN DFPT Raman tensors and χ⁽²⁾ with their ground state (28 atoms, 2×2×2 k-mesh, 4×4×4 k-mesh for the density and further k-points of its own for the field's response): 7.4 min on 16 vCPUs (Intel Xeon).", "r²SCAN+rVV10 finite-difference Γ-point phonons with their ground state (28 atoms, 3×3×3 k-mesh): 6.9 min on 16 vCPUs (AMD EPYC).", "r²SCAN DFPT permittivity and Born charges with their ground state (28 atoms, 3×3×3 k-mesh, further k-points of its own for the field's response): 43 s on 16 vCPUs (AMD EPYC).", "Together these used 4.0 vCPU-hours."]}}